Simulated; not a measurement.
{"property": "energy of a planar fault", "host": "InN", "host_structure": "wurtzite", "fault": "inversion domain boundary of the type IDB* on (1 0 -1 0)", "condition": "−3% of normal strain", "series": ["The inversion domain boundary of the type IDB* on (1 0 -1 0) in wurtzite InN, by normal strain"], "definition": "The energy is the excess over the perfect crystal, for each unit of the fault's area. The two elements change places across the boundary, and one side is shifted by c/2, so that as built no like atoms bond. The strain lies along the normal, with the plane's lattice held, and the crystal free to shear. Every functional's energy is at r²SCAN's constant normal stress, and counts the work done against that, which is most of the strain's effect, so their agreement on it says little.", "method": "r²SCAN, with plane waves and PAW, in a periodic cell of 80 atoms with no vacuum, and two boundaries in its 60 Å. Its structure was searched for in the unstrained neutral crystal. The learned potential PET-MAD relaxed 4 shaken starts, and 4 in cells doubled in the plane. r²SCAN relaxed the ideal structure, the potential's lowest and a shake of the best, with the atoms and the cell's third vector free. No atom was added or removed. The best was then shaken and relaxed again with the normal strain, so a quite different form that this favours would be missed. The plane waves faded out smoothly about a cutoff of 510 eV, with Gaussian smearing of 0.01 eV, and energies are taken to zero width. It was relaxed on 8×5×1 k-points, and its energy is on 13×8×1. The DFT code's search for lower electronic states ran on each final structure, and included magnetic ones. HSE06, PBEsol and LDA repeated it as single points on r²SCAN's structures, at 480, 480 and 480 eV. The structures were scaled by 0.998 for PBEsol and 0.988 for LDA, which brings the pure host to that functional's own volume. HSE06 took the coarser mesh, and its energies add r²SCAN's change from that to the finer one. TASK gave band edges alone. There is no spin–orbit coupling, and no vibration or temperature. Neighbours are listed out to 2.64 Å, or to 1.22 times the nearest one's distance if that is more.", "known_errors": "Boundaries of this sort haven't been checked against measurements. Cells half as long again moved 14 faults' energies by 1.2 mJ/m² (0.5%) on average, and at most by 9 (2.5%). A search with about three times the starts changed none of 19 boundaries drawn at random. The effect of strain or of carriers hasn't been checked against measurements.", "fault_energy_mJ_per_m2": {"r2SCAN": 247, "HSE06": 230, "PBEsol": 247, "LDA": 269}, "agreement": "The methods agree on the sign. They span 39, or 16% of their mean size.", "band_edges": {"about": "These are one-electron levels of the repeated cell, with no exciton. Each shift is from the perfect crystal's edge, aligned by the atoms' potentials midway between faults, and a narrowing over the gap means that the bands overlap. r²SCAN looked for the edges at the crystal's valleys and along lines of the plane's zone, and the other functionals took its best k-points, which are in the cell's first two reciprocal vectors. A share is a level's within 4 Å of a fault's middle, where 20% of the atoms lie. A level that the fault binds weakly or repels depends on the faults' spacing. A shift away from the gap comes from the repetition, and a lone fault has none. Against 12 measured falls of an exciton's energy at stacking faults, HSE06's narrowing had a median error of 23% (0.03 eV). It was within 15% for six of seven faults in 4H-SiC and 78% too large for the (4,1) fault, and 31 to 52% too small in GaN, ZnO and GaAs. Other boundaries' levels weren't checked. Cells half as long again moved five narrowings by 0.02 eV (14%) on average, and more than doubled 3C-SiC's, which is polar.", "HSE06": {"perfect_gap_eV": 0.693, "narrowing_eV": -0.019, "last_filled_level": {"shift_eV": 0.001, "share_near_a_fault": 0.24, "k_in_the_plane": [0.0, 0.0]}, "first_empty_level": {"shift_eV": 0.02, "share_near_a_fault": 0.19, "k_in_the_plane": [0.0, 0.0]}}, "r2SCAN": {"perfect_gap_eV": 0.06, "narrowing_eV": -0.017, "last_filled_level": {"shift_eV": 0.0, "share_near_a_fault": 0.24, "k_in_the_plane": [0.0, 0.0]}, "first_empty_level": {"shift_eV": 0.018, "share_near_a_fault": 0.19, "k_in_the_plane": [0.0, 0.0]}}, "TASK": {"perfect_gap_eV": 0.588, "narrowing_eV": -0.018, "last_filled_level": {"shift_eV": 0.005, "share_near_a_fault": 0.25, "k_in_the_plane": [0.0, 0.0]}, "first_empty_level": {"shift_eV": 0.022, "share_near_a_fault": 0.19, "k_in_the_plane": [0.0, 0.0]}}, "agreement_on_the_narrowing": "The methods agree on the sign. They span 0.002, or 11% of their mean size."}, "at_the_fault_r2SCAN": {"energy_for_each_cell_of_the_plane_meV": 313.4, "area_of_that_cell_ang2": 20.3, "on_the_coarser_mesh_mJ_per_m2": 247, "expansion_along_the_normal_ang": 0.053, "nearest_inequivalent_atoms": [{"element": "In", "height_ang": -4.98, "neighbours_ang": "3 N at 2.138, 1 N at 2.152", "bader_charge_e": 1.56}, {"element": "N", "height_ang": -4.97, "neighbours_ang": "3 In at 2.138, 1 In at 2.152", "bader_charge_e": -1.56}, {"element": "In", "height_ang": -4.02, "neighbours_ang": "2 N at 2.138, 2 N at 2.146", "bader_charge_e": 1.56}, {"element": "N", "height_ang": -4.02, "neighbours_ang": "2 In at 2.138, 2 In at 2.146", "bader_charge_e": -1.56}, {"element": "In", "height_ang": -2.0, "neighbours_ang": "2 N at 2.118, 2 N at 2.144", "bader_charge_e": 1.58}, {"element": "N", "height_ang": -2.0, "neighbours_ang": "2 In at 2.122, 2 In at 2.144", "bader_charge_e": -1.56}, {"element": "N", "height_ang": -1.07, "neighbours_ang": "2 In at 2.118, 1 In at 2.134, 1 In at 2.192", "bader_charge_e": -1.58}, {"element": "In", "height_ang": -1.06, "neighbours_ang": "2 N at 2.122, 1 N at 2.134, 1 N at 2.192", "bader_charge_e": 1.56}]}, "perfect_crystal_r2SCAN": {"space_group": "P6_3mc (186)", "unstrained_cell_to_which_the_indices_refer": {"a_ang": 3.548, "b_ang": 3.548, "c_ang": 5.722, "alpha": 90.0, "beta": 90.0, "gamma": 120.0}, "bulk_modulus_at_fixed_shape_and_sites_GPa": 140, "unstrained_gap_eV": 0.08, "stress_xx_yy_zz_GPa_tension_positive": [-3.7, -3.0, -6.9], "atoms": [{"element": "In", "neighbours_ang": "3 N at 2.139, 1 N at 2.151", "bader_charge_e": 1.56}, {"element": "N", "neighbours_ang": "3 In at 2.139, 1 In at 2.151", "bader_charge_e": -1.56}]}, "structure_r2SCAN": {"space_group": "Pbam (55)", "cell_ang": [[3.548, 0.0, 0.0], [0.0, 5.722, 0.0], [0.0, 0.0, 59.708]], "atoms_ang": ["In 0.001 0.004 0.953", "N 0.001 3.575 0.963", "In 1.774 2.865 1.927", "N 1.774 0.714 1.917", "In 1.774 0.004 3.933", "N 1.774 3.575 3.943", "In 0.001 2.865 4.907", "N 0.001 0.714 4.897", "In 0.001 0.004 6.913", "N 0.001 3.575 6.924", "In 1.774 2.864 7.886", "N 1.774 0.713 7.877", "In 1.774 0.005 9.895", "N 1.774 3.575 9.904", "In 0.001 2.860 10.859", "N 0.001 0.713 10.855", "In 0.001 0.007 12.880", "N 0.001 3.585 12.877", "In 1.774 2.894 13.815", "N 1.774 0.702 13.805", "N 1.774 2.860 15.949", "In 1.774 0.667 15.939", "N 0.001 -0.024 16.877", "In 0.001 3.554 16.874", "N 0.001 2.848 18.899", "In 0.001 0.701 18.895", "N 1.774 -0.014 19.850", "In 1.774 3.556 19.859", "N 1.774 2.848 21.877", "In 1.774 0.697 21.868", "N 0.001 -0.014 22.830", "In 0.001 3.557 22.841", "N 0.001 2.847 24.857", "In 0.001 0.696 24.847", "N 1.774 -0.014 25.810", "In 1.774 3.557 25.821", "N 1.774 2.847 27.837", "In 1.774 0.696 27.827", "N 0.001 -0.014 28.791", "In 0.001 3.557 28.801", "N 0.001 2.847 30.817", "In 0.001 0.696 30.807", "N 1.774 -0.014 31.771", "In 1.774 3.557 31.781", "N 1.774 2.847 33.798", "In 1.774 0.696 33.787", "N 0.001 -0.014 34.751", "In 0.001 3.557 34.761", "N 0.001 2.847 36.778", "In 0.001 0.696 36.767", "N 1.774 -0.013 37.731", "In 1.774 3.558 37.740", "N 1.774 2.847 39.758", "In 1.774 0.695 39.749", "N 0.001 -0.013 40.709", "In 0.001 3.562 40.713", "N 0.001 2.837 42.731", "In 0.001 0.693 42.734", "N 1.774 -0.001 43.659", "In 1.774 3.528 43.669", "In 1.774 0.033 45.793", "N 1.774 3.563 45.803", "In 0.001 2.868 46.728", "N 0.001 0.724 46.731", "In 0.001 -0.001 48.749", "N 0.001 3.574 48.753", "In 1.774 2.866 49.713", "N 1.774 0.714 49.704", "In 1.774 0.003 51.722", "N 1.774 3.574 51.731", "In 0.001 2.865 52.695", "N 0.001 0.714 52.684", "In 0.001 0.004 54.701", "N 0.001 3.575 54.711", "In 1.774 2.865 55.675", "N 1.774 0.714 55.665", "In 1.774 0.004 57.681", "N 1.774 3.575 57.691", "In 0.001 2.865 58.655", "N 0.001 0.714 58.645"]}, "run_times": ["r²SCAN relaxation of the perfect crystal, in the DFT code (4 atoms): 14 s on 8 vCPUs (AMD EPYC).", "a search of a boundary's structures on the learned potential PET-MAD (80 atoms): 66 s on 16 vCPUs (AMD EPYC).", "r²SCAN relaxation of a fault, with single points of it and of the perfect crystal, in the DFT code, in which at least one calculation stopped for want of memory (80 atoms): 1,197 s on 16 vCPUs (AMD EPYC).", "r²SCAN relaxation of a fault under its strain or carriers, with single points of it and of the perfect crystal, in the DFT code, in which at least one calculation stopped for want of memory (80 atoms): 1,531 s on 16 vCPUs (Intel Xeon).", "HSE06 single points on r²SCAN's structures, in the DFT code (80 atoms): 2,115 s on 32 vCPUs (Intel Xeon).", "PBEsol search for the perfect crystal's volume, in the DFT code (4 atoms): 5 s on 8 vCPUs (AMD EPYC).", "PBEsol single points on r²SCAN's structures, in the DFT code (80 atoms): 107 s on 32 vCPUs (Intel Xeon).", "PBEsol single points on r²SCAN's structures, in the DFT code (80 atoms): 347 s on 16 vCPUs (Intel Xeon).", "LDA search for the perfect crystal's volume, in the DFT code (4 atoms): 6 s on 8 vCPUs (AMD EPYC).", "LDA single points on r²SCAN's structures, in the DFT code, 2 runs (80 atoms): 169 to 265 s each on 16 vCPUs (AMD EPYC, Intel Xeon).", "TASK single points on r²SCAN's structures, in the DFT code, 2 runs (80 atoms): 299 to 437 s each on 16 vCPUs (Intel Xeon)."]}